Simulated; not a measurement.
{"formula": "AgCuAl2S4", "space_group": "I-42m", "property": "point defect", "of": {"defect": "Al on Cu's site"}, "method": {"name": "DD-RSH-CAM supercell at one k-point, with the atoms held where r²SCAN left them after a search in PBEsol, and corrected for its size", "program": "VASP 6.6.1, with our DFT code for the band gap and the permittivities, and pydefect 0.10.1 for the correction"}, "notes": ["Charges from +2 to 0 were calculated, in a supercell of 48 atoms whose images lie 10.1 Å apart. There, at one mean-value k-point, away from Γ, VASP relaxed nine defect structures with PBEsol, and then, with r²SCAN, the best at each charge that the defect held. A relaxation stops, often at its first step in the second functional, once it is predicted to gain under 4 meV more in the first or 8 meV in the second, and that gain is counted. One that runs out of steps may have up to 50 meV left. The size correction (after Kumagai and Oba) uses a static permittivity of 7.4 to 7.9 by axis.", "Only the nearest neighbours are listed, so longer bonds may be left out.", "The remaining notes are on the crystal's structure and ground state.", "r²SCAN puts Cu's and Ag's filled d levels too high, so such a compound's gap is typically 0.6 to 1.1 eV too narrow, and can close."], "caution": "Some of these results are doubtful; see the notes after them.", "structure": {"cell": {"a": 5.307, "c": 11.192}, "sites": [["Ag", "2a", 0, 0, 0], ["Cu", "2b", 0, 0, 0.5], ["Al", "4d", 0, 0.5, 0.25], ["S", "8i", 0.2329, 0.2329, 0.3651]], "relaxed_in": "r²SCAN", "starting_structure": "a calculated one from the Alexandria database"}, "values": {"host_band_gap_eV": 3.29, "stable_charges": [2, 0], "further_charges_may_be_stable": true, "transition_levels": [{"charges": "+2/0", "above_valence_band_eV": 2.4, "below_conduction_band_eV": 0.89}]}, "ground_state": {"method": "r²SCAN", "program": "our DFT code", "energy_above_hull_meV_per_atom": 39, "magnetic_order": "none"}, "notes_on_the_results": {"notes": ["VASP then ran DD-RSH-CAM on three of the defect's structures and on the perfect cell, with the atoms held. Those are the states that were stable in r²SCAN or might become so, and the hybrid hasn't tested any other charge. The valence-band top is the perfect cell's highest level, moved by r²SCAN's step from its k-point to the true top, and the gap of 3.3 eV is DD-RSH-CAM's by our DFT code. DD-RSH-CAM's share of exact exchange falls from 100% at short range to 18% at long range, which is the inverse of the crystal's electronic permittivity, and is half way between at 0.4 Å. In our tests DD-RSH-CAM gives Cu₂O its measured gap, but makes those of CuCl, CuBr and CuI 0.5 to 0.8 eV too wide.", "As the Fermi level rises through the gap, the defect's charge goes from +2 to 0. (+2/0) lies 2.40 eV above the valence-band top and 0.89 eV below the conduction-band bottom. It takes more than one electron at once (negative U), and there the charge +1 lies 0.29 eV higher. No negative state was found to be stable in the gap.", "Counting from the valence-band top, the study from r²SCAN's energies, in HSE06's gap of 2.6 eV, has (+2/0) at 1.77 eV. That puts (+2/0) 0.80 eV below HSE06's conduction-band bottom.", "At a charge of +2, it has 4 S at 2.27 Å, where Cu had 4 S at 2.31 Å. At a charge of 0, it has 4 S at 2.30 to 2.56 Å and 1 Ag at 2.47 Å, where Cu had 4 S at 2.31 Å, and lies 0.5 Å off the site, and one Ag atom has moved 1.2 Å towards the defect's site.", "No run was made at a negative charge, since the search stops where PBEsol shows no level of the defect's own for more electrons, so such a state isn't ruled out."], "on_the_method": {"known_error": "This sort of defect wasn't checked systematically, but donors' levels deeper than 0.1 eV were 0.4 eV from measured ones on average, and anion vacancies' 0.2 eV."}}, "run_times": {"this_property": ["Our DFT code, r²SCAN DFPT permittivity and Born charges with their ground state (8 atoms, 5×5×5 k-mesh, further k-points of its own for the field's response): 16 s on 16 vCPUs (AMD EPYC).", "Our DFT code, RPA@r²SCAN dielectric matrix at one q-point with its ground state (8 atoms, 4 k-points, 657 empty bands, 150 eV screening cutoff): 11 s on 16 vCPUs (AMD EPYC).", "Our DFT code, DD-RSH-CAM single point (8 atoms, 75 k-points): 26 s on 16 vCPUs (AMD EPYC).", "Our DFT code, DD-RSH-CAM's screened stand-in single point with band energies (8 atoms, 75 k-points, bands at 2 k-points): 45 s on 16 vCPUs (AMD EPYC).", "Our DFT code, r²SCAN single point (8 atoms, 75 k-points): 5 s on 4 vCPUs (Intel Xeon 6975P-C).", "Our DFT code, HSE06 single point with band energies (8 atoms, 75 k-points, bands at 2 k-points): 33 s on 16 vCPUs (AMD EPYC).", "Our DFT code, r²SCAN single point with band energies (8 atoms, 147 k-points, bands at 4 k-points): 4 s on 4 vCPUs (Intel Xeon 6975P-C).", "Our DFT code, r²SCAN DFPT Γ-point phonons, permittivity and Born charges with their ground state (8 atoms, 5×5×5 k-mesh, further k-points of its own for the field's response): 32 s on 16 vCPUs (AMD EPYC).", "pydefect, finite-size charge corrections, 15 runs: 2 to 5 s each on 4 vCPUs, summing to 40 s.", "Its runs, timed or not, include those on the perfect crystal, and the semilocal search for the defect's structures."]}}